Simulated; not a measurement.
{"formula": "Cs3BaMg2H9", "space_group": "P-3m1", "property": "band gap", "method": {"name": "HSE06, without phonons or spin–orbit coupling, but for the values that name the coupling", "program": "dft", "known_error": "In our tests on 150 semiconductors to which it gave 1 to 4 eV, HSE06 missed the measured gap by 0.3 eV on average, and was up to about 1 eV too narrow in ionic ones."}, "structure": {"cell": {"a": 6.323, "c": 7.86}, "sites": [["Cs", "1a", 0, 0, 0], ["Cs", "2d", "1/3", "2/3", 0.3165], ["Ba", "1b", 0, 0, 0.5], ["Mg", "2d", "1/3", "2/3", 0.8424], ["H", "3e", 0.5, 0, 0], ["H", "6i", 0.1865, 0.8135, 0.6994]], "relaxed_in": "r²SCAN", "starting_structure": "a calculated one from the Alexandria database"}, "values": {"band_gap_eV": 3.55, "gap_type": "direct", "valence_top_at": "M", "conduction_bottom_at": "M", "least_direct_gap_eV": 3.55, "band_gap_with_spin_orbit_eV": 3.56}, "ground_state": {"method": "r²SCAN", "program": "dft", "energy_above_hull_meV_per_atom": 64, "band_gap_eV": 3.01, "magnetic_order": "none"}, "notes_on_the_results": {"notes": ["The gap with spin–orbit coupling is HSE06's, plus the 0.01 eV that the coupling adds to the gap in r²SCAN on this structure."]}, "run_times": {"this_property": ["HSE06 single point with band energies (15 atoms, 18 k-points, bands at 5 k-points): 26 s on 16 vCPUs (Intel Xeon).", "r²SCAN+SOC single point with band energies (15 atoms, 36 k-points, with a search for the band edges over many further k-points): 10 s on 16 vCPUs (Intel Xeon).", "Together these used 9.6 vCPU-minutes.", "Of these, the runs added for a study of the band edges with spin–orbit coupling (methods run: r²SCAN+SOC) used 2.7 vCPU-minutes.", "A calculation may also rest on runs that weren't added for it."]}}